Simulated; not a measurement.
{"material": "amorphous Ta₀.₆Si₀.₄O₂.₃ on In₂AsP", "family": "amorphous insulators on silicon, germanium and other cubic channels", "design": {"channel": "In2AsP", "host": "Ta", "guest": "Si", "share": 0.4, "nitrogen": 0}, "what": "one cell of amorphous Ta₀.₆Si₀.₄O₂.₃", "formula": "Ta18O69Si12", "method": "Quenched from the melt with the learned potential PET-MAD, which also gave the vibrations, and relaxed with its cell in r²SCAN (our DFT code). The gap with vibrations is from one snapshot, so its difference from the gap at rest is noisy. A gap is at Γ. It passes over one filled level for every 20 anions, and up to as many empty ones that are spread over fewer than ten atoms. The optical permittivity is from r²SCAN in VASP.", "check_against_measurements": {"summary": "This method failed its check, against internal photoemission from one group on 12 channels and photoemission from seven groups on silicon. Between channels, a change in the insulator's conduction edge over the channel's valence edge was 0.68 eV off (root mean square), where 0.5 was allowed and predicting no change gives 0.70. A change of insulator was 0.69 eV off for electrons, against 0.64, and 0.87 for holes, against 0.92. Without silica, both were about twice as far off as predicting no change. Against internal photoemission, the conduction edges of insulators other than silica lay 0.5 eV too low on silicon, on average, and 0.5 eV too high on germanium. Barriers for holes were 0.7 eV too high on average, and Al₂O₃'s and HfO₂'s on silicon 0.9 to 2.3 eV too high. Nine of the alloy channels weren't compared, SiGe among them. The channel's gap, which the barrier for electrons subtracts, is unchecked, as are the density, the permittivity and the bonds.", "properties": {}}, "caveats": ["By our own rule, a cell is partly crystallised if its cations' strongest Bragg peak is over half a perfect crystal's. Glassy ones have 0.15 to 0.4 of it, and some lie between.", "The hybrid's gaps of these glasses can miss those of real films by about 2 eV either way. Silica's is 9.9 eV against a measured 8.9 (Afanas'ev and Stesmans, 2000)."], "quench_ps": 13.8, "partly_crystallised": false, "density_g_cm3": 5.008, "optical_permittivity_zz": 3.096, "gap_ev": {"r2scan": 4.241, "hse06": 5.239, "dielectric_dependent_pbe0": 6.698, "dielectric_dependent_pbe0_with_vibrations": 6.437}, "cations": {"Si": {"anions_around": 4.0, "median_bond_angstrom": 1.622}, "Ta": {"anions_around": 5.5, "median_bond_angstrom": 1.952}}, "largest_force_left_ev_angstrom": 0.041, "structure_from_learned_potential": {"lattice_angstrom": [[11.67, 0.0, 0.0], [0.0, 11.67, 0.0], [0.0, 0.0, 11.67]], "sites_fractional": [["O", 0.6936, 0.6895, 0.177], ["Si", 0.1725, 0.2054, 0.0022], ["Ta", 0.5935, 0.7498, 0.0287], ["Si", 0.1908, 0.3293, 0.4454], ["O", 0.8773, 0.614, 0.8134], ["O", 0.0989, 0.7627, 0.5728], ["O", 0.0599, 0.5684, 0.656], ["Si", 0.7391, 0.0994, 0.2405], ["Si", 0.3598, 0.5653, 0.0414], ["O", 0.4964, 0.3296, 0.7731], ["O", 0.2345, 0.822, 0.2566], ["O", 0.7278, 0.2385, 0.2445], ["Ta", 0.9943, 0.7204, 0.687], ["Ta", 0.4649, 0.286, 0.4637], ["O", 0.7718, 0.3485, 0.6816], ["O", 0.5063, 0.2302, 0.9714], ["O", 0.4028, 0.988, 0.2238], ["O", 0.9351, 0.2242, 0.7598], ["Ta", 0.1878, 0.5751, 0.8112], ["O", 0.2022, 0.1139, 0.1043], ["Ta", 0.2836, 0.9539, 0.3401], ["Si", 0.9301, 0.513, 0.8986], ["O", 0.7919, 0.1967, 0.5051], ["O", 0.6913, 0.7584, 0.6935], ["O", 0.475, 0.5528, 0.694], ["O", 0.8921, 0.8246, 0.782], ["O", 0.2419, 0.1092, 0.3197], ["O", 0.8016, 0.48, 0.2545], ["O", 0.3207, 0.6593, 0.4739], ["Ta", 0.7709, 0.5562, 0.115], ["O", 0.1314, 0.3051, 0.0934], ["O", 0.8563, 0.3984, 0.8837], ["Ta", 0.4187, 0.6792, 0.6054], ["O", 0.2861, 0.5753, 0.1594], ["O", 0.2677, 0.6391, 0.672], ["O", 0.0897, 0.1555, 0.906], ["O", 0.8333, 0.0601, 0.3326], ["Ta", 0.1736, 0.6756, 0.2292], ["O", 0.7147, 0.6379, 0.97], ["O", 0.6424, 0.1747, 0.6717], ["O", 0.3987, 0.3765, 0.5808], ["O", 0.4235, 0.8271, 0.6618], ["Ta", 0.7641, 0.7453, 0.8351], ["O", 0.6199, 0.3356, 0.5094], ["O", 0.6227, 0.0267, 0.2661], ["O", 0.4093, 0.4408, 0.0084], ["Si", 0.7074, 0.2647, 0.5906], ["O", 0.6016, 0.9288, 0.5651], ["O", 0.5251, 0.3141, 0.3117], ["Si", 0.5277, 0.9374, 0.2177], ["O", 0.2879, 0.2538, 0.9399], ["O", 0.6532, 0.4398, 0.1041], ["Ta", 0.5627, 0.1803, 0.8188], ["O", 0.2855, 0.0276, 0.622], ["O", 0.0625, 0.0461, 0.7069], ["O", 0.3927, 0.9261, 0.4506], ["O", 0.5963, 0.5325, 0.3214], ["O", 0.1062, 0.7173, 0.8135], ["O", 0.177, 0.4531, 0.5028], ["Ta", 0.6578, 0.3855, 0.2574], ["O", 0.4659, 0.1364, 0.5064], ["O", 0.2804, 0.6131, 0.9381], ["O", 0.1086, 0.631, 0.3711], ["O", 0.3642, 0.2813, 0.1511], ["O", 0.2915, 0.4461, 0.7717], ["Ta", 0.1665, 0.6156, 0.5249], ["Ta", 0.1389, 0.0718, 0.5635], ["Ta", 0.7644, 0.0238, 0.9563], ["O", 0.318, 0.3133, 0.3831], ["O", 0.9082, 0.5453, 0.0333], ["Si", 0.396, 0.3009, 0.0155], ["O", 0.7661, 0.8617, 0.9654], ["O", 0.9957, 0.1061, 0.4856], ["Si", 0.4151, 0.4241, 0.712], ["O", 0.468, 0.655, 0.0572], ["Si", 0.8636, 0.0849, 0.4667], ["O", 0.9024, 0.0397, 0.8764], ["Si", 0.0009, 0.1137, 0.8103], ["O", 0.0641, 0.4907, 0.8773], ["O", 0.4649, 0.0746, 0.7446], ["Ta", 0.6082, 0.6916, 0.3473], ["O", 0.522, 0.8087, 0.2807], ["O", 0.1607, 0.9557, 0.4514], ["O", 0.5678, 0.8985, 0.0901], ["O", 0.6218, 0.0358, 0.8938], ["O", 0.5868, 0.7786, 0.8779], ["O", 0.8287, 0.9708, 0.5414], ["Ta", 0.445, 0.9874, 0.6039], ["O", 0.1798, 0.2281, 0.5408], ["O", 0.7346, 0.2126, 0.8723], ["O", 0.8716, 0.7366, 0.5781], ["Ta", 0.2231, 0.2371, 0.2198], ["Ta", 0.7399, 0.8381, 0.5536], ["Si", 0.8228, 0.2948, 0.7999], ["O", 0.7791, 0.0703, 0.1092], ["O", 0.1174, 0.3115, 0.3283], ["O", 0.0608, 0.6957, 0.1354], ["O", 0.5457, 0.6853, 0.4952], ["O", 0.7341, 0.7736, 0.4021]]}, "structure_after_r2scan": {"lattice_angstrom": [[12.024, 0.499, 0.077], [0.499, 11.248, 0.082], [0.077, 0.082, 11.541]], "sites_fractional": [["O", 0.6748, 0.6853, 0.1842], ["Si", 0.1808, 0.2075, 0.9931], ["Ta", 0.5761, 0.7426, 0.0438], ["Si", 0.1865, 0.3386, 0.4414], ["O", 0.8789, 0.6258, 0.8328], ["O", 0.0659, 0.7795, 0.5733], ["O", 0.067, 0.5711, 0.6604], ["Si", 0.748, 0.0821, 0.2384], ["Si", 0.3504, 0.5659, 0.0376], ["O", 0.4957, 0.3413, 0.7818], ["O", 0.2557, 0.83, 0.2469], ["O", 0.7288, 0.2243, 0.2593], ["Ta", 0.9736, 0.7242, 0.6886], ["Ta", 0.465, 0.2895, 0.4514], ["O", 0.7739, 0.3482, 0.6622], ["O", 0.5106, 0.2165, 0.9716], ["O", 0.4125, 0.0223, 0.2427], ["O", 0.9414, 0.2174, 0.7432], ["Ta", 0.1735, 0.5793, 0.8104], ["O", 0.2083, 0.1081, 0.0962], ["Ta", 0.2983, 0.951, 0.3448], ["Si", 0.9306, 0.507, 0.9072], ["O", 0.8043, 0.1747, 0.503], ["O", 0.6781, 0.7179, 0.702], ["O", 0.4566, 0.5681, 0.7054], ["O", 0.8395, 0.8378, 0.7381], ["O", 0.2157, 0.1015, 0.3252], ["O", 0.7952, 0.4772, 0.2811], ["O", 0.305, 0.684, 0.4773], ["Ta", 0.7664, 0.5416, 0.1329], ["O", 0.1359, 0.311, 0.0862], ["O", 0.8618, 0.4001, 0.8649], ["Ta", 0.3978, 0.6989, 0.614], ["O", 0.2803, 0.5743, 0.1588], ["O", 0.2499, 0.6647, 0.6771], ["O", 0.0994, 0.1696, 0.8952], ["O", 0.8471, 0.0332, 0.323], ["Ta", 0.1748, 0.6938, 0.2254], ["O", 0.7056, 0.6329, 0.9815], ["O", 0.6381, 0.1888, 0.6584], ["O", 0.4213, 0.3898, 0.5752], ["O", 0.4123, 0.8453, 0.6797], ["Ta", 0.7428, 0.7417, 0.8443], ["O", 0.6404, 0.3332, 0.4723], ["O", 0.6359, 0.0152, 0.2662], ["O", 0.4072, 0.4357, 0.0076], ["Si", 0.7158, 0.2607, 0.5739], ["O", 0.608, 0.9208, 0.588], ["O", 0.5156, 0.324, 0.2982], ["Si", 0.53, 0.9495, 0.2219], ["O", 0.2956, 0.2504, 0.9355], ["O", 0.6629, 0.4293, 0.1255], ["Ta", 0.57, 0.181, 0.813], ["O", 0.2985, 0.066, 0.6054], ["O", 0.087, 0.0376, 0.7074], ["O", 0.4099, 0.9234, 0.4582], ["O", 0.5841, 0.5345, 0.3349], ["O", 0.0786, 0.7245, 0.8185], ["O", 0.1891, 0.4683, 0.4954], ["Ta", 0.6611, 0.3778, 0.2929], ["O", 0.4899, 0.1351, 0.4961], ["O", 0.2687, 0.6144, 0.9341], ["O", 0.1069, 0.6579, 0.3692], ["O", 0.3604, 0.2698, 0.1505], ["O", 0.2841, 0.4483, 0.7579], ["Ta", 0.161, 0.6359, 0.5249], ["Ta", 0.1457, 0.0723, 0.5575], ["Ta", 0.7854, 0.027, 0.9439], ["O", 0.3153, 0.2925, 0.3961], ["O", 0.9006, 0.5204, 0.045], ["Si", 0.3977, 0.2917, 0.0142], ["O", 0.7887, 0.8607, 0.956], ["O", 0.0032, 0.0686, 0.4795], ["Si", 0.4121, 0.4332, 0.7115], ["O", 0.4508, 0.6565, 0.0514], ["Si", 0.8747, 0.054, 0.4596], ["O", 0.9313, 0.035, 0.8804], ["Si", 0.0174, 0.1121, 0.8073], ["O", 0.0632, 0.4879, 0.8846], ["O", 0.4704, 0.086, 0.7459], ["Ta", 0.5977, 0.6948, 0.3643], ["O", 0.514, 0.8174, 0.2836], ["O", 0.1937, 0.9343, 0.4692], ["O", 0.5565, 0.9044, 0.0904], ["O", 0.6473, 0.0313, 0.875], ["O", 0.5867, 0.7925, 0.8926], ["O", 0.8337, 0.9406, 0.5307], ["Ta", 0.4531, 0.9951, 0.6036], ["O", 0.1438, 0.2415, 0.5319], ["O", 0.7473, 0.2119, 0.8583], ["O", 0.8653, 0.6832, 0.581], ["Ta", 0.222, 0.2323, 0.2136], ["Ta", 0.7457, 0.8165, 0.579], ["Si", 0.8286, 0.2953, 0.783], ["O", 0.7808, 0.0661, 0.1013], ["O", 0.1272, 0.3362, 0.316], ["O", 0.0695, 0.7295, 0.128], ["O", 0.521, 0.6906, 0.5043], ["O", 0.7222, 0.7551, 0.4239]]}, "run_times": ["r²SCAN and HSE06 on the channel's crystal in our DFT code (8 atoms): 118 s on 16 vCPUs (AMD EPYC).", "melt, quench and vibrations of the glass with PET-MAD, 6 runs (99 atoms): 1,942 to 2,043 s each on 4 vCPUs (AMD EPYC).", "r²SCAN relaxation of the glass in our DFT code, 6 runs (99 atoms): 217 to 488 s each on 16 vCPUs (AMD EPYC, Intel Xeon).", "levels of the glass in our DFT code, once with HSE06 and twice with dielectric-dependent PBE0, 6 runs (99 atoms): 219 to 528 s each on 16 vCPUs (AMD EPYC, Intel Xeon).", "melt and quench of the insulator on the channel with PET-MAD, 10 runs (255 atoms): 766 to 1,363 s each on 16 vCPUs (AMD EPYC, Intel Xeon).", "r²SCAN relaxation of the stack in our DFT code, 10 runs (255 atoms): 308 to 618 s each on 16 vCPUs (AMD EPYC, Intel Xeon)."]}